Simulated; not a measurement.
{"formula": "K3LiV2Cl9", "space_group": "C2/m", "property": "relaxed structure and formation energy", "method": {"name": "r²SCAN+U (U = 1 eV on V)", "program": "dft", "known_error": "On oxides and halides with a U in our tests, it missed measured formation enthalpies by 0.03 eV per atom and volumes by 1% on average. Its competing phases and elements may have used any of our builds. Put on one zero, their energies agreed within 0.13 meV per atom in nine of ten, but about one magnetic run in fifty ended in another state."}, "notes": ["A learned potential took the relaxation's first steps, and DFT finished it. No distortion of lower symmetry was looked for, except any that an order of spins or orbitals brings, so the crystal may be unstable against one.", "The hull is built from a list of measured and predicted phases of these elements, in the same method. Most of those were relaxed by a learned potential and then loosely by DFT, which in a few left the potential's cell as it was.", "The energies of the metals with a U, and of O₂, F₂ and Cl₂, each have a shift that is fitted to measured formation enthalpies.", "The states at the Fermi level are averaged over about 0.1 eV.", "A label such as K1 counts that element's sites, in the structure's order.", "The formation energy is relative to bcc K, bcc Li, V's fitted energy and Cl₂'s fitted energy.", "Our list of phases has no other structure of this formula, so none was compared.", "r²SCAN+U can choose the wrong magnetic order, or give one to a crystal that really has none.", "With a U, an order of the d orbitals can distort a crystal far more than it really does."], "caution": "Some of these results are doubtful; see the notes after them.", "structure": {"cell": {"a": 12.119, "b": 6.934, "c": 8.56, "beta": 90.72}, "sites": [["K", "2a", 0, 0, 0], ["K", "4i", 0.3335, 0, 0.6509], ["Li", "2c", 0, 0, 0.5], ["V", "4i", 0.3332, 0, 0.17], ["Cl", "2b", 0, 0.5, 0], ["Cl", "4e", 0.25, 0.25, 0], ["Cl", "4i", 0.169, 0, 0.3262], ["Cl", "8j", 0.0853, 0.2546, 0.6729]], "relaxed_in": "r²SCAN+U (U = 1 eV on V)", "before_relaxation": {"source": "a calculated one from the Alexandria database", "space_group": "P-3m1", "cell": {"a": 7.008, "c": 8.616}, "sites": [["K", "1a", 0, 0, 0], ["K", "2d", "1/3", "2/3", 0.3474], ["Li", "1b", 0, 0, 0.5], ["V", "2d", "1/3", "2/3", 0.8309], ["Cl", "3e", 0.5, 0, 0], ["Cl", "6i", 0.171, 0.829, 0.6746]]}}, "values": {"formation_energy_eV_per_atom": -1.885, "energy_above_hull_meV_per_atom": 33, "band_gap_eV": 0.0, "states_at_fermi_level_per_eV_per_atom": 0.26, "unenhanced_sommerfeld_coefficient_mJ_per_K2_per_mol_of_atoms": 0.6, "density_g_per_cm3": 2.52, "volume_Å3_per_atom": 23.97, "magnetic_order": "antiferromagnetic", "kind_of_order_is_decided_in_this_method": true, "net_moment_μB_per_formula_unit": 0.0, "dimensions_of_bonding": 3, "is_polar": false, "nearest_neighbours_Å": {"V–Cl": 2.38, "Li–Cl": 2.52, "K–Cl": 3.4}, "neighbours": {"K1 and K2": "12 Cl at 3.40 to 3.61 Å [KCl₁₂ cuboctahedron]", "Li": "6 Cl (4 at 2.52 and 2 at 2.55 Å) [LiCl₆ octahedron]", "V": "6 Cl at 2.38 to 2.51 Å [VCl₆ octahedron]", "Cl1 and Cl2": "2 V at 2.47 to 2.51 Å (180° apart) and 4 K at 3.47 to 3.61 Å", "Cl3 and Cl4": "1 V at 2.38 to 2.41 Å, 1 Li at 2.52 to 2.55 Å and 4 K at 3.40 to 3.50 Å"}, "lowest_mixture_of_other_formulas": [{"formula": "K3VCl6", "space_group": "P2_1/c", "share_of_atoms": 0.667, "formation_energy_eV_per_atom": -1.981, "structure_is_by_analogy": true}, {"formula": "VCl2", "space_group": "P-3m1", "share_of_atoms": 0.167, "formation_energy_eV_per_atom": -1.615, "structure_is_from": "the Materials Project"}, {"formula": "Li6VCl8", "space_group": "Fm-3m", "share_of_atoms": 0.167, "formation_energy_eV_per_atom": -1.971, "structure_is_from": "the Materials Project"}], "energy_above_that_mixture_meV_per_atom": 33}, "notes_on_the_results": {"notes": ["The crystal's relaxation began in space group P-3m1 with 15 atoms in the primitive cell, and didn't keep that symmetry.", "Through its 6 Cl, Li shares corners with 6 V. Through its 6 Cl, V shares corners with 3 Li and 3 V (V–Cl–V 180°). That count leaves out K.", "Occupations of the d shells' natural orbitals, out of 1 for each spin, with U = 1 eV on V: V, majority 0.99 × 2, 0.58, 0.22, 0.20 and minority 0.17, 0.16, 0.06, 0.05 × 2.", "The electrons with a U may settle in several states, and this is the lowest that a search found in this cell. The orbitals with a U have less symmetry than the starting structure, and the atoms were free to follow.", "Any gap is under 0.05 eV. Its Fermi level lies about 0.1 eV below a gap of about 1.7 eV, with 2 holes between them for every 30 atoms.", "The crystal comes out as a metal with its U, which suits insulators: a U favours moments, and an order of charges or orbitals that would open a gap can be missed."]}, "run_times": {"relaxation_and_ground_state": ["The learned potential PET-OMat, first guess at the structure, which DFT may not use (15 atoms): 9 s on 4 vCPUs (AMD EPYC).", "r²SCAN+U single point (15 atoms, 36 k-points, spin-polarised): 37 s on 4 vCPUs (Intel Xeon).", "r²SCAN+U search for the lowest filling of the orbitals, 2 runs (9 k-points, spin-polarised, light settings): 91 s (30 atoms) and 9.3 min (15 atoms) on 4 vCPUs (Intel Xeon).", "r²SCAN+U single point, 5 runs (15 atoms): from 17 s (100 k-points, light settings) to 44 s (100 k-points, spin-polarised, light settings) on 4 vCPUs (Intel Xeon), summing to 2.5 min.", "r²SCAN+U single point, 14 runs (spin-polarised): from 4 s (30 atoms, 12 k-points, light settings) to 2.8 min (30 atoms, 144 k-points) on 16 vCPUs, summing to 8.5 min.", "r²SCAN+U relaxation, 2 runs (spin-polarised, 5 steps): 19 s (15 atoms, 135 k-points) and 80 s (30 atoms, 60 k-points) on 16 vCPUs (Intel Xeon).", "r²SCAN+U single point with band energies (30 atoms, 144 k-points, bands at 107 k-points, spin-polarised): 55 s on 16 vCPUs (AMD EPYC).", "Together these used 3.9 vCPU-hours."]}}